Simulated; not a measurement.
{"series": "Ag on Ta's site in different crystals", "what_changes": "the host, in order of its band gap", "about": "These values are gathered from the members' own records, and the series may have further members that aren't given here. A pair of members is compared in the methods that have both. The methods disagree on it if two put it in opposite orders, each by more than any stated margin, and it's otherwise too close to tell if one is within that margin. Signs are counted likewise. A percentage is null where the mean size is within the margin. Agreement between methods doesn't show that they're right.", "quantities": [{"quantity": "the donor level, at which it stops being positive, in eV below the conduction-band bottom", "methods_and_checks": ["Each member is one guest atom in a supercell at one k-point, corrected for the cell's size, and usually by a larger cell in r²SCAN, which in narrow gaps has four. With VASP its structures were searched for in PBEsol and relaxed in r²SCAN, with rVV10 where that is named. The hybrids HSE06 and DD-RSH-CAM, in our DFT code, start mainly from those and from each other's, and r²SCAN's levels are set against HSE06's band edges, so the three aren't independent. Spin–orbit coupling is left out. Where an element has several sites, members may be on different ones. A value that isn't settled is left out, and the members' own records have further doubts. On 104 measured levels r²SCAN was 14% of the gap off on average, which passed our mark. It missed on 3d metals on a site and in Ge. On 105 measured levels HSE06 was 13% of the gap off on average, which passed our mark. It missed on 3d metals on a site, on interstitials and in Ge. On 98 measured levels DD-RSH-CAM was 16% of the gap off on average, which passed our mark. It missed on 3d metals on a site, on interstitials, in Ge, on single acceptors, on interstitial hydrogen and on 3d metals. The tests of the method as it's run here weren't blind: the calculation, and our rules for which values count, were refined after results on those cases had been seen, though nothing was fitted to them. In earlier blind tests against measurement, all three passed our mark on hydrogen and missed it on single donors, and r²SCAN passed it on 3d metals and missed it on single acceptors. A level in the gap is never negative, so the tally of signs says nothing here."], "members": [{"member": "Ta3N5 (Cmcm)", "note": "It is (+2/−2) in r²SCAN. It is (+2/−3) in HSE06 and DD-RSH-CAM.", "r²SCAN": 0.93, "HSE06": 0.81, "DD-RSH-CAM": 0.78}, {"member": "Ta2O5 (C2/c)", "note": "It is (+3/0) in r²SCAN. It is (+3/−2) in HSE06. It is (+2/−2) in DD-RSH-CAM.", "r²SCAN": 3.64, "HSE06": 3.4, "DD-RSH-CAM": 3.58}, {"member": "LiTaO3 (R3c)", "note": "It is (+4/0) in r²SCAN. It is (+3/0) in HSE06. It is (+1/−1) in DD-RSH-CAM. It has no larger supercell.", "r²SCAN": 4.53, "HSE06": 4.19, "DD-RSH-CAM": 4.33}], "agreement": {"margin": 0.05, "all methods": {"on_each_member's_sign": {"agree": 3, "disagree": 0}, "on_each_pair's_order": {"agree": 3, "disagree": 0}}, "HSE06 against r²SCAN": {"on_each_member's_sign": {"agree": 3, "disagree": 0}, "on_each_pair's_order": {"agree": 3, "disagree": 0}, "mean_difference": -0.233, "mean_absolute_difference_as_percent_of_the_mean_size": 7.7, "mean_absolute_difference_in_changes_between_members_as_percent_of_their_mean_size": 6.1}, "DD-RSH-CAM against r²SCAN": {"on_each_member's_sign": {"agree": 3, "disagree": 0}, "on_each_pair's_order": {"agree": 3, "disagree": 0}, "mean_difference": -0.137, "mean_absolute_difference_as_percent_of_the_mean_size": 4.5, "mean_absolute_difference_in_changes_between_members_as_percent_of_their_mean_size": 3.9}}}, {"quantity": "the acceptor level, at which it turns negative, in eV above the valence-band top", "methods_and_checks": ["Each member is one guest atom in a supercell at one k-point, corrected for the cell's size, and usually by a larger cell in r²SCAN, which in narrow gaps has four. With VASP its structures were searched for in PBEsol and relaxed in r²SCAN, with rVV10 where that is named. The hybrids HSE06 and DD-RSH-CAM, in our DFT code, start mainly from those and from each other's, and r²SCAN's levels are set against HSE06's band edges, so the three aren't independent. Spin–orbit coupling is left out. Where an element has several sites, members may be on different ones. A value that isn't settled is left out, and the members' own records have further doubts. On 104 measured levels r²SCAN was 14% of the gap off on average, which passed our mark. It missed on 3d metals on a site and in Ge. On 105 measured levels HSE06 was 13% of the gap off on average, which passed our mark. It missed on 3d metals on a site, on interstitials and in Ge. On 98 measured levels DD-RSH-CAM was 16% of the gap off on average, which passed our mark. It missed on 3d metals on a site, on interstitials, in Ge, on single acceptors, on interstitial hydrogen and on 3d metals. The tests of the method as it's run here weren't blind: the calculation, and our rules for which values count, were refined after results on those cases had been seen, though nothing was fitted to them. In earlier blind tests against measurement, all three passed our mark on hydrogen and missed it on single donors, and r²SCAN passed it on 3d metals and missed it on single acceptors. A level in the gap is never negative, so the tally of signs says nothing here."], "members": [{"member": "Ta3N5 (Cmcm)", "note": "It is (+2/−2) in r²SCAN. It is (+2/−3) in HSE06 and DD-RSH-CAM.", "r²SCAN": 1.34, "HSE06": 1.46, "DD-RSH-CAM": 1.53}, {"member": "Ta2O5 (C2/c)", "note": "It is (+3/−2) in HSE06. It is (+2/−2) in DD-RSH-CAM.", "r²SCAN": 1.3, "HSE06": 1.35, "DD-RSH-CAM": 2.07}, {"member": "LiTaO3 (R3c)", "note": "It is (+1/−1) in DD-RSH-CAM. It has no larger supercell.", "r²SCAN": 1.88, "HSE06": 1.63, "DD-RSH-CAM": 2.21}], "agreement": {"margin": 0.05, "all methods": {"on_each_member's_sign": {"agree": 3, "disagree": 0}, "on_each_pair's_order": {"agree": 2, "disagree": 1}}, "HSE06 against r²SCAN": {"on_each_member's_sign": {"agree": 3, "disagree": 0}, "on_each_pair's_order": {"agree": 2, "disagree": 0, "too_close_to_tell": 1}, "mean_difference": -0.0267, "mean_absolute_difference_as_percent_of_the_mean_size": 9.3, "mean_absolute_difference_in_changes_between_members_as_percent_of_their_mean_size": 63.8}, "DD-RSH-CAM against r²SCAN": {"on_each_member's_sign": {"agree": 3, "disagree": 0}, "on_each_pair's_order": {"agree": 2, "disagree": 0, "too_close_to_tell": 1}, "mean_difference": 0.43, "mean_absolute_difference_as_percent_of_the_mean_size": 28.5, "mean_absolute_difference_in_changes_between_members_as_percent_of_their_mean_size": 100.0}}}, {"quantity": "formation energy from the elements at 0 K, with the Fermi level in mid-gap, in eV", "methods_and_checks": ["The guest comes from its element at 0 K, and any atom that it replaces returns to its own, so no compound limits their chemical potentials. The Fermi level is in the middle of HSE06's gap, and each method has its own lowest charge there. The elements have r²SCAN's structures and magnetic orders in each method, but for weak moments and moves worth under 0.05 eV, and any change that r²SCAN found in a larger supercell is added in each. Unless it's noted otherwise, the r²SCAN and rev-vdW-DF2 values are VASP's, shifted by our DFT code's difference from it on single points in r²SCAN. The HSE06 value comes from the same code and supercells as its levels, with no dispersion forces. The rev-vdW-DF2 value comes from single points in VASP on r²SCAN's structures and spins, at each charge within 0.5 eV of the lowest in r²SCAN. HSE06's and rev-vdW-DF2's formation energies haven't been checked against measurements."], "members": [{"member": "Ta3N5 (Cmcm)", "note": "HSE06's value rests on elemental Ta, and a hybrid is poorly suited to a metal with partly filled d bands.", "r²SCAN": 8.65, "HSE06": 8.53, "rev-vdW-DF2": 8.15}, {"member": "Ta2O5 (C2/c)", "note": "HSE06's value rests on elemental Ta, and a hybrid is poorly suited to a metal with partly filled d bands.", "r²SCAN": 11.9, "HSE06": 12.19, "rev-vdW-DF2": 11.5}, {"member": "LiTaO3 (R3c)", "note": "The charge in mid-gap is −2 in r²SCAN, −3 in HSE06, −2 in rev-vdW-DF2. HSE06's value rests on elemental Ta, and a hybrid is poorly suited to a metal with partly filled d bands. It has no larger supercell.", "r²SCAN": 12.08, "HSE06": 12.44, "rev-vdW-DF2": 11.64}], "agreement": {"margin": 0.1, "all methods": {"on_each_member's_sign": {"agree": 3, "disagree": 0}, "on_each_pair's_order": {"agree": 3, "disagree": 0}}, "HSE06 against r²SCAN": {"on_each_member's_sign": {"agree": 3, "disagree": 0}, "on_each_pair's_order": {"agree": 3, "disagree": 0}, "mean_difference": 0.177, "mean_absolute_difference_as_percent_of_the_mean_size": 2.4, "mean_absolute_difference_in_changes_between_members_as_percent_of_their_mean_size": 14.0}, "rev-vdW-DF2 against r²SCAN": {"on_each_member's_sign": {"agree": 3, "disagree": 0}, "on_each_pair's_order": {"agree": 3, "disagree": 0}, "mean_difference": -0.447, "mean_absolute_difference_as_percent_of_the_mean_size": 4.1, "mean_absolute_difference_in_changes_between_members_as_percent_of_their_mean_size": 2.9}}}]}